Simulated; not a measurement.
{"formula": "Sr5Bi2OS", "space_group": "P4/mmm", "property": "large polarons", "method": {"name": "r²SCAN+rVV10, by Fröhlich's model and Feynman's solution of it, from the band masses, the Born charges and the vibrations at Γ, with the response to a field in r²SCAN", "program": "dft", "known_error": "In our tests on six simple semiconductors and halides, the electrons' coupling lay within 20% of the value that follows from measurements in five (listed by Devreese, arXiv:cond-mat/0004497) and was half of it in CuCl (whose measured phonon we took from memory), and holes, edges of d or f bands and compounds of Pb, Bi or Po weren't tested."}, "notes": ["Spin–orbit coupling is left out. Where an edge is made of the levels of Bi, other than s levels, it can change that carrier's mass severalfold, and the other values change with the mass.", "Masses are in electron masses, at the polar phonons' energy from each band edge, and α is the Fröhlich coupling. The model leaves out short-range forces, which can trap a carrier whatever its α.", "The remaining notes are on the crystal's structure and ground state.", "Without spin–orbit coupling, the gap in r²SCAN+rVV10 of a compound of Pb, Bi or Po can be far wider than the real one, as it is in PbTe and Bi₂Te₃.", "With spin–orbit coupling a gap in r²SCAN+rVV10 is usually too narrow, so it needn't be nearer the real one than the gap without."], "caution": "Some of these results are doubtful; see the notes after them.", "values": {"electron_frohlich_coupling": null, "electron_polaron_binding_meV": null, "electron_polaron_mass_m_e": null, "hole_frohlich_coupling": null, "hole_polaron_binding_meV": null, "hole_polaron_mass_m_e": null, "mean_longitudinal_polar_phonon_meV": null}, "structure": {"cell": {"a": 4.886, "c": 11.716}, "sites": [["Sr", "1a", 0, 0, 0], ["Sr", "2e", 0, 0.5, 0.5], ["Sr", "2h", 0.5, 0.5, 0.2458], ["Bi", "2g", 0, 0, 0.2895], ["O", "1d", 0.5, 0.5, 0.5], ["S", "1c", 0.5, 0.5, 0]], "relaxed_in": "r²SCAN+rVV10", "starting_structure": "a calculated one from the Alexandria database"}, "ground_state": {"method": "r²SCAN+rVV10", "program": "dft", "energy_above_hull_meV_per_atom": 76, "magnetic_order": "none"}, "notes_on_the_results": {"notes": ["A vibration at Γ is imaginary, at 53i cm⁻¹, so the crystal would distort. That vibration's kinetic energy is 56% Sr and 43% S.", "ε∞ is 6.99. What follows is for the undistorted crystal, and leaves out any vibration that stays imaginary with the long wave's own field. By the others, 1/ε∞ − 1/ε₀, as a mean over directions, is 0.355, which is over 1/ε∞, as it can be only in an unstable crystal. The longitudinal polar modes that screen most lie between 1 and 26 meV. One mean stands for them only roughly. Of all this, only ε∞ counts as a value.", "Electrons, at Γ: the conductivity mass is 0.25, and α uses ⟨√m⟩² = 0.28. Summed over the polar modes, α is 10.44, and with a mean phonon of 5 meV the length √(ħ/2mω) is 53.9 Å. The polaron is bound by 68.4 meV, and its mass is 120. With the band's anisotropy, the coupling is taken to add to the polaron's mass as α = 13.50 would in a round band. By direction and band, the masses run from about 0.18 to 0.93 or more, so one mass stands for them only roughly. The polaron's binding and mass are unsure, since so strongly coupled a carrier may well trap itself and hop, which a large polaron's model doesn't describe. None of these numbers for the electrons counts as a value, since the crystal would distort.", "Holes, at Γ: the conductivity mass is 0.30, and α uses ⟨√m⟩² = 0.34, over 2 bands. Summed over the polar modes, α is 11.37, and with a mean phonon of 5 meV the length √(ħ/2mω) is 48.7 Å. The polaron is bound by 79.2 meV, and its mass is 340. With the band's anisotropy, the coupling is taken to add to the polaron's mass as α = 16.28 would in a round band. The bands' mixing, which is left out, would make the polaron heavier. By direction and band, the masses run from about 0.092 to 1.7 or more, so one mass stands for them only roughly. The polaron's binding and mass are unsure, since so strongly coupled a carrier may well trap itself and hop, which a large polaron's model doesn't describe. None of these numbers for the holes counts as a value, since the crystal would distort.", "With so narrow a calculated gap, ε∞ and a light band's mass can be far off, and the polarons' values with them."]}, "run_times": {"this_property": ["r²SCAN+rVV10 finite-difference Γ-point phonons with their ground state (9 atoms, 100 k-points): 68 s on 16 vCPUs (Intel Xeon).", "r²SCAN DFPT permittivity and Born charges with their ground state (9 atoms, 100 k-points, further k-points of its own for the field's response): 45 s on 16 vCPUs (Intel Xeon).", "r²SCAN+rVV10 single point with band energies, 2 runs (9 atoms, 32 k-points): 8 s (bands at 5 k-points) and 20 s (bands at 49 k-points) on 4 vCPUs (Intel Xeon).", "Together these used 32 vCPU-minutes."]}}